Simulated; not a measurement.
{"formula": "Rb2LiCoF6", "space_group": "Immm", "property": "magnetic ground state among collinear orders", "method": {"name": "r²SCAN+U (U = 2.3 eV on Co)", "program": "dft", "known_error": "On oxides and halides with a U in our tests, it told rightly whether a magnet has a net moment or is an antiferromagnet in 158 of 184, missed measured ordered moments by 0.3 μB on average, and gave an order to 10 of 11 that really have none. Its competing phases and elements may have used any of our builds. Put on one zero, their energies agreed within 0.13 meV per atom in nine of ten, but about one magnetic run in fifty ended in another state."}, "notes": ["The moments are spins alone, and a site's is that within a sphere whose radius is about 0.4 of its atom's shortest bond.", "A label such as F2 counts that element's sites, in the structure's order.", "In our tests on five chlorides and bromides, the gap in r²SCAN with a U was up to 1.5 eV too narrow. We have tested no fluoride, whose gap may be several eV too narrow.", "With a U, an order of the d orbitals can distort a crystal far more than it really does."], "caution": "Some of these results are doubtful; see the notes after them.", "structure": {"cell": {"a": 5.756, "b": 5.809, "c": 8.148}, "sites": [["Rb", "4i", 0, 0, 0.2512], ["Li", "2b", 0, 0.5, 0.5], ["Co", "2d", 0.5, 0, 0.5], ["F", "4j", 0.5, 0, 0.2587], ["F", "8n", 0.2328, 0.2631, 0]], "relaxed_in": "r²SCAN+U (U = 2.3 eV on Co)", "starting_structure": "a calculated one from the Materials Project"}, "values": {"magnetic_order": "antiferromagnetic", "kind_of_order_is_decided_in_this_method": true, "net_moment_μB_per_formula_unit": 0.0, "site_moments_μB": {"Co": [3.15, -3.15], "F2": [0.11, -0.11], "F1": [0.09, -0.09]}, "list_of_orders": [{"order": "the ground state's order (spins opposed in all of the Co–Co pairs at 5.76 Å, half at 5.77 Å and all at 5.81 Å)", "energy_meV_per_magnetic_atom": -1.6}, {"order": "spins opposed in none of the Co–Co pairs at 5.76 Å, all at 5.77 Å and none at 5.81 Å", "energy_meV_per_magnetic_atom": -1.4}, {"order": "spins opposed in none of the Co–Co pairs at 5.76 Å, half at 5.77 Å and all at 5.81 Å", "energy_meV_per_magnetic_atom": -1.2}, {"order": "spins opposed in all of the Co–Co pairs at 5.76 Å, half at 5.77 Å and none at 5.81 Å", "energy_meV_per_magnetic_atom": -1.1}, {"order": "parallel spins", "energy_meV_per_magnetic_atom": 0}]}, "ground_state": {"method": "r²SCAN+U", "program": "dft", "energy_above_hull_meV_per_atom": 8}, "notes_on_the_results": {"notes": ["By their coarse meshes of k-points, the list's energies can be several meV off.", "The crystal's structure is within 0.1 Å of space group Fm-3m.", "The crystal's relaxation began in space group Fm-3m with 10 atoms in the primitive cell, and didn't keep that symmetry.", "The crystal lies 8 meV per atom above another structure of this formula, one from our own calculations in space group P-1.", "Spins are opposed in all of the Co–Co pairs at 5.76 Å and in half at 5.77 Å. The spins form alternating (110) layers, 4.1 Å apart. In the usual cubic axes of the undistorted crystal, they are (100) layers.", "This is the lowest state found from six collinear starts. The list's distances and energies, per Co, are from rougher runs with fewer k-points, on the structure relaxed from parallel spins. With the full k-points, and relaxed only where that promised a gain, this state lies 1.6 meV per Co below parallel spins. Relaxing this order promised next to no gain, so its structure is the one to which the parallel start relaxed. The list leaves out the state without moments, which lies at +492.", "The electrons with a U may settle in several states, and this is the lowest that a search found in this cell. The orbitals with a U have less symmetry than the starting structure, and the atoms were free to follow. A run that starts from free atoms' orbitals, with high parallel spins, ends instead in a metal. That lies 94 meV per atom above the lowest state that a search of the orbitals finds, with both on a starting guess that a learned potential had relaxed and DFT hadn't."]}}